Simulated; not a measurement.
{"material": "amorphous SiO₂/largely crystalline HfO₂ with an oxide layer of 50% Al and 50% Po", "family": "dipole layers between amorphous silica and largely crystalline hafnia", "design": {"dopant": "Al", "codopant": "Po", "share": 50}, "added_cations_1e14_per_cm2": {"Al": 3.63, "Po": 3.63}, "method": "Learned potentials made this structure. NEP89 quenched the two films, and PET-MAD relaxed them, and then, with every mass set to 25 u, melted the middle of the stack at 5000 K, held it at 3200 K for 4.5 ps, cooled it to 1400 K in 9 ps and then to 100 K, and relaxed it. r²SCAN at 500 eV (PAW, Γ point, dipole correction) then relaxed it for up to 12 steps, towards 0.12 eV/Å. Atoms tagged 0 stayed where the potentials put them, and those tagged 2 moved as one body. The undoped stacks' and crystalline oxides' values were calculated beforehand in the DFT code, with the same PAW files. A threshold shift is the vacuum step of a blank, which is the same stack with a layer of HfO₂, less this stack's.", "check_against_measurements": "This method missed its check: for six elements, differences between mean shifts were 0.32 V off, where 0.25 was allowed and predicting no change gives 0.44. That supports a large change's direction, and not its size. The other quantities are unchecked. Measured with Al alone, in other stacks: +40 mV for each 10¹⁴/cm² (Suarez-Segovia et al., IEEE Electron Device Letters), and +0.12 V for 0.56 nm of its oxide (Zheng et al., IEEE Transactions on Electron Devices, 2022). No measured shift was compared for Po.", "limits": "There is no silicon channel, gate metal or fixed charge, and the layer was put at the interface by hand. The potentials have no explicit long-range electrostatics. PET-MAD's energies favour large dipoles more than r²SCAN's do, so it probably exaggerates differences between layers. The slab's free faces can set its gap. The melt's height is fixed by an assumed volume for each oxide, which the added thickness mostly repeats.", "note": "This is one small glass. Its step scatters from glass to glass by 0.6 to 1.2 V, depending on the layer, so only the mean of many is a prediction. A state's shares are as the DFT code divides it among the atoms, and another division would give other shares.", "zero_of_the_shifts": "The blank only adds HfO₂ to HfO₂, which should shift nothing, yet its vacuum step lies 0.26 ± 0.05 V from that of the stack with no layer, for an unknown cause. So the zero of these shifts is unsure by about that much, and those from the blank were mostly more negative than the measured ones.", "threshold_shift_of_all_cells_V": {"mean": -0.625, "standard_error": 0.078, "cells": 123, "mean_from_the_stack_with_no_layer": -0.358}, "r2SCAN": {"vacuum_step_hafnia_less_silica_eV": -0.666, "slab_gap_eV": 0.538, "highest_filled_state_shares": {"O": 0.95, "Si": 0.02, "Hf": 0.01, "Al": 0.03, "Po": 0.0}, "lowest_empty_state_shares": {"O": 0.46, "Si": 0.03, "Hf": 0.0, "Al": 0.0, "Po": 0.51}, "threshold_shift_V": -0.332, "largest_force_left_eV_per_angstrom": 1.195, "dopants": {"Al": {"effective_coordination_number": 3.94, "oxygen_bond_angstrom": 1.79, "share_of_its_oxygens_on_Si": 0.27, "share_of_its_oxygens_on_Hf": 0.67}, "Po": {"effective_coordination_number": 3.49, "oxygen_bond_angstrom": 2.098, "share_of_its_oxygens_on_Si": 0.64, "share_of_its_oxygens_on_Hf": 0.29}}, "Si_O_Si_bridges": 39, "oxygens_on_one_Si": 18, "O_O_bonds": 0}, "structure_from_the_learned_potentials": {"cell_angstrom": [10.5, 10.5, 29.0], "elements": "O O Si Si Si Si O Si O O O Si O O O O O O O O Si Si Si Si O O O O O O O Si O O O O O O Si O Si O O O Si Si Si Si O O Si Si Si O O O Si O O O O O O Si Si Si O O O O O O Hf O O O Hf O Hf O O Hf Hf O Hf O O O O Hf O Hf Hf O O O O O O O O O O O O O O O O Hf O O Hf Hf O Hf O O O O Hf Hf Hf O Hf Hf Hf Hf O O O O O O Hf O O O O Hf Hf O O Hf O O O O O O O Al Al O O O Po O O Al Al Po O Po Po O", "tags": "0100001111100111010100100100001000100110110110111110111110110001001100001121112222212221222111221122212121111112122221121212122112112221121121211111111111111111111111", "positions_angstrom": [[1.488, 1.186, 6.863], [3.757, 1.518, 9.826], [5.208, 3.607, 6.208], [2.001, 6.512, 8.428], [0.108, 1.765, 7.558], [2.524, 10.424, 6.638], [4.373, 4.757, 9.944], [7.096, 3.073, 15.39], [4.917, 9.645, 12.622], [8.933, 7.404, 13.029], [8.975, 2.73, 10.901], [10.142, 4.735, 7.858], [2.964, 9.984, 8.156], [8.805, 7.924, 10.338], [4.424, 9.44, 10.08], [6.712, 3.89, 14.031], [0.076, 7.246, 5.064], [2.499, 6.683, 12.456], [6.92, 10.474, 6.076], [7.122, 0.441, 17.924], [5.449, 0.636, 6.41], [6.545, 5.991, 6.349], [2.724, 1.229, 14.536], [3.738, 6.014, 6.072], [5.057, 3.62, 7.824], [6.755, 3.995, 9.922], [7.717, 6.801, 5.593], [5.443, 2.107, 5.731], [2.614, 6.814, 5.24], [1.752, 9.341, 5.706], [2.238, 7.21, 9.863], [5.653, 4.68, 8.887], [9.348, 0.839, 7.049], [1.266, 7.563, 7.432], [6.811, 9.496, 10.747], [9.539, 5.99, 7.037], [3.376, 6.123, 7.657], [9.832, 9.97, 13.385], [9.184, 6.874, 11.546], [9.103, 8.836, 6.179], [5.412, 8.885, 11.263], [0.212, 1.844, 9.14], [10.342, 3.314, 7.078], [8.995, 0.156, 10.259], [8.333, 4.117, 10.35], [9.23, 7.217, 5.993], [0.727, 10.289, 12.567], [2.199, 6.508, 16.052], [5.475, 7.301, 11.505], [9.097, 4.498, 9.017], [9.914, 1.441, 10.491], [4.172, 0.146, 9.035], [1.561, 7.383, 11.341], [8.416, 5.4, 11.36], [4.23, 4.733, 12.755], [0.601, 6.702, 15.694], [2.757, 5.325, 13.281], [7.96, 9.428, 8.273], [1.811, 4.054, 12.904], [10.11, 4.45, 14.712], [6.523, 4.466, 5.782], [3.907, 4.44, 5.644], [3.986, 0.092, 5.89], [8.144, 9.344, 9.893], [1.427, 7.761, 5.816], [8.323, 10.082, 6.847], [4.082, 1.664, 13.67], [1.743, 2.422, 15.168], [5.176, 6.732, 5.882], [1.083, 5.178, 8.468], [6.45, 5.825, 8.0], [5.37, 0.556, 8.029], [7.403, 1.269, 19.663], [8.456, 6.8, 15.686], [7.518, 4.298, 22.114], [1.922, 0.274, 13.528], [7.407, 7.169, 19.794], [5.816, 2.518, 18.874], [7.519, 8.078, 23.493], [0.523, 6.832, 21.911], [4.018, 4.303, 22.123], [5.769, 5.414, 22.397], [4.017, 8.081, 23.498], [6.313, 8.348, 16.93], [5.769, 0.17, 22.405], [0.518, 4.302, 22.123], [9.268, 1.533, 23.886], [0.944, 2.582, 19.544], [2.267, 1.537, 23.893], [4.018, 2.833, 23.517], [5.769, 1.535, 23.883], [0.591, 7.192, 19.632], [6.766, 4.299, 18.63], [10.48, 6.047, 18.185], [2.269, 9.23, 23.93], [2.268, 3.982, 23.936], [1.073, 0.879, 17.59], [8.447, 9.552, 15.735], [9.265, 3.978, 23.935], [0.521, 9.556, 22.113], [4.011, 1.584, 21.93], [7.717, 6.048, 18.152], [2.267, 6.787, 23.876], [3.935, 10.217, 18.126], [7.517, 1.58, 21.928], [5.772, 0.126, 20.322], [3.193, 2.686, 17.602], [6.123, 5.311, 20.207], [5.741, 2.218, 15.886], [0.666, 0.619, 19.574], [9.235, 0.446, 20.213], [4.006, 6.832, 21.912], [6.532, 6.558, 16.388], [0.52, 8.08, 23.498], [5.77, 9.226, 23.925], [2.268, 0.176, 22.411], [7.518, 9.552, 22.107], [2.383, 10.44, 20.354], [0.162, 3.678, 17.325], [4.017, 9.557, 22.113], [1.99, 9.558, 16.988], [0.518, 2.833, 23.518], [4.693, 1.514, 17.489], [9.27, 6.783, 23.865], [10.362, 4.172, 19.302], [9.268, 5.413, 22.397], [2.268, 5.42, 22.402], [4.194, 9.323, 19.857], [5.555, 7.894, 19.702], [5.772, 3.979, 23.936], [2.844, 5.641, 14.836], [8.361, 8.58, 18.836], [5.767, 6.786, 23.864], [0.52, 1.585, 21.93], [7.518, 2.831, 23.514], [1.695, 5.402, 20.088], [9.353, 5.84, 20.343], [9.267, 9.223, 23.923], [0.778, 9.021, 18.694], [9.657, 5.293, 16.342], [9.27, 0.17, 22.406], [2.804, 7.658, 19.349], [7.517, 6.826, 21.909], [9.657, 8.308, 14.821], [0.641, 0.896, 11.379], [2.45, 5.535, 17.36], [8.44, 3.223, 19.307], [8.243, 1.972, 15.316], [7.258, 0.719, 13.174], [0.707, 9.298, 15.608], [10.101, 1.986, 13.383], [1.515, 2.527, 17.096], [0.557, 3.252, 13.957], [3.3, 0.431, 15.827], [0.224, 6.487, 11.268], [5.698, 6.652, 14.538], [3.633, 5.772, 18.995], [2.942, 7.881, 16.385], [1.214, 8.888, 11.833], [8.856, 0.982, 14.013], [7.689, 9.378, 17.354], [3.69, 3.152, 11.097], [7.546, 4.215, 16.51], [6.149, 5.656, 12.908], [5.631, 0.218, 14.182], [5.258, 5.356, 17.509]]}, "structure_after_r2SCAN": {"cell_angstrom": [10.5, 10.5, 29.0], "elements": "O O Si Si Si Si O Si O O O Si O O O O O O O O Si Si Si Si O O O O O O O Si O O O O O O Si O Si O O O Si Si Si Si O O Si Si Si O O O Si O O O O O O Si Si Si O O O O O O Hf O O O Hf O Hf O O Hf Hf O Hf O O O O Hf O Hf Hf O O O O O O O O O O O O O O O O Hf O O Hf Hf O Hf O O O O Hf Hf Hf O Hf Hf Hf Hf O O O O O O Hf O O O O Hf Hf O O Hf O O O O O O O Al Al O O O Po O O Al Al Po O Po Po O", "tags": "0100001111100111010100100100001000100110110110111110111110110001001100001121112222212221222111221122212121111112122221121212122112112221121121211111111111111111111111", "positions_angstrom": [[1.488, 1.186, 6.863], [3.781, 1.514, 9.886], [5.208, 3.607, 6.208], [2.001, 6.512, 8.428], [0.108, 1.765, 7.558], [2.524, 10.424, 6.638], [4.405, 4.654, 10.013], [7.098, 3.344, 15.132], [5.018, 9.54, 12.659], [8.983, 7.5, 12.94], [8.955, 2.72, 10.883], [10.142, 4.735, 7.858], [2.964, 9.984, 8.156], [8.75, 7.901, 10.269], [4.461, 9.465, 10.081], [6.862, 3.994, 13.666], [0.076, 7.246, 5.064], [2.56, 6.811, 12.374], [6.92, 10.474, 6.076], [6.898, 0.926, 17.546], [5.449, 0.636, 6.41], [6.545, 5.991, 6.349], [2.721, 1.529, 14.281], [3.738, 6.014, 6.072], [5.057, 3.62, 7.824], [6.784, 4.024, 9.918], [7.717, 6.801, 5.593], [5.443, 2.107, 5.731], [2.614, 6.814, 5.24], [1.752, 9.341, 5.706], [2.307, 7.253, 9.814], [5.653, 4.68, 8.887], [9.348, 0.839, 7.049], [1.266, 7.563, 7.432], [6.874, 9.658, 10.748], [9.539, 5.99, 7.037], [3.376, 6.123, 7.657], [9.914, 10.035, 13.154], [9.216, 6.912, 11.489], [9.103, 8.836, 6.179], [5.501, 8.939, 11.208], [0.222, 1.903, 9.129], [10.342, 3.314, 7.078], [9.165, 0.104, 10.238], [8.348, 4.129, 10.344], [9.23, 7.217, 5.993], [0.829, 10.385, 12.446], [2.173, 6.783, 15.78], [5.6, 7.348, 11.283], [9.12, 4.513, 9.029], [9.946, 1.479, 10.477], [4.172, 0.146, 9.035], [1.618, 7.496, 11.259], [8.476, 5.412, 11.361], [4.147, 4.734, 12.668], [0.582, 6.943, 15.339], [2.71, 5.407, 13.14], [7.96, 9.428, 8.273], [1.705, 4.2, 12.648], [10.008, 4.703, 14.354], [6.523, 4.466, 5.782], [3.907, 4.44, 5.644], [3.986, 0.092, 5.89], [8.187, 9.371, 9.877], [1.427, 7.761, 5.816], [8.323, 10.082, 6.847], [3.931, 1.969, 13.172], [1.766, 2.71, 14.904], [5.176, 6.732, 5.882], [1.083, 5.178, 8.468], [6.45, 5.825, 8.0], [5.37, 0.556, 8.029], [7.253, 1.741, 19.313], [8.411, 7.241, 15.518], [7.355, 4.826, 21.743], [1.977, 0.379, 13.445], [7.242, 7.634, 19.424], [5.732, 3.015, 18.542], [7.356, 8.607, 23.122], [0.361, 7.361, 21.54], [3.856, 4.832, 21.752], [5.606, 5.943, 22.026], [3.854, 8.61, 23.127], [6.199, 9.044, 16.064], [5.606, 0.699, 22.034], [0.356, 4.831, 21.752], [9.105, 2.062, 23.514], [0.926, 2.985, 19.007], [2.105, 2.066, 23.522], [3.855, 3.362, 23.146], [5.606, 2.064, 23.512], [0.447, 7.581, 19.316], [6.664, 4.774, 18.26], [10.316, 6.412, 17.848], [2.106, 9.759, 23.558], [2.106, 4.511, 23.565], [1.094, 1.172, 17.266], [8.565, 10.078, 15.447], [9.102, 4.507, 23.564], [0.358, 10.085, 21.742], [3.848, 2.113, 21.559], [7.522, 6.563, 17.791], [2.104, 7.316, 23.505], [3.864, 10.616, 17.824], [7.354, 2.109, 21.557], [5.633, 0.568, 19.945], [3.194, 3.09, 17.292], [5.975, 5.799, 19.83], [5.69, 2.557, 15.54], [0.514, 0.986, 19.213], [9.064, 0.941, 19.824], [3.844, 7.361, 21.541], [6.432, 7.096, 16.011], [0.358, 8.609, 23.127], [5.608, 9.754, 23.554], [2.106, 0.704, 22.04], [7.356, 10.081, 21.736], [2.246, 10.898, 19.978], [0.127, 4.093, 16.97], [3.854, 10.086, 21.742], [1.99, 9.796, 16.848], [0.356, 3.362, 23.146], [4.661, 1.896, 17.153], [9.107, 7.312, 23.494], [10.269, 4.604, 18.975], [9.106, 5.942, 22.026], [2.105, 5.949, 22.031], [4.039, 9.787, 19.572], [5.321, 8.255, 19.16], [5.609, 4.508, 23.564], [2.771, 5.703, 14.699], [8.025, 9.082, 18.381], [5.604, 7.314, 23.492], [0.357, 2.114, 21.559], [7.356, 3.36, 23.142], [1.634, 5.926, 19.8], [9.204, 6.355, 19.964], [9.104, 9.752, 23.552], [0.532, 9.443, 18.445], [9.565, 5.585, 15.972], [9.107, 0.698, 22.035], [2.654, 8.239, 18.847], [7.354, 7.355, 21.538], [9.714, 8.572, 14.627], [0.756, 1.084, 11.338], [2.362, 6.011, 17.205], [8.354, 3.733, 18.943], [8.262, 2.282, 15.265], [7.35, 0.681, 13.254], [0.71, 9.544, 15.475], [10.08, 2.066, 13.376], [1.469, 2.895, 17.073], [0.476, 3.402, 13.817], [3.439, 0.79, 15.525], [0.272, 6.613, 11.197], [5.787, 6.685, 14.196], [3.632, 6.388, 18.676], [2.956, 8.179, 15.954], [1.346, 9.027, 11.67], [8.918, 1.057, 14.174], [7.541, 9.925, 16.911], [3.564, 3.067, 11.209], [7.454, 4.619, 16.172], [6.116, 5.644, 12.56], [5.656, 0.256, 14.122], [5.134, 5.919, 17.168]]}, "run_times": ["melt and quench of 2 cells with the learned potential PET-MAD, 64 runs (166 atoms): 2,505 to 5,119 s each on 4 vCPUs (AMD EPYC, Intel Xeon).", "r²SCAN relaxation, 127 runs (166 atoms): 404 to 3,787 s each on 16 vCPUs (AMD EPYC, Intel Xeon).", "HSE06 single point, 4 runs (166 atoms): 652 to 1,815 s each on 16 vCPUs (AMD EPYC, Intel Xeon)."]}